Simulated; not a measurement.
{"material": "amorphous SiO₂/largely crystalline HfO₂ with an oxide layer of Li", "family": "dipole layers between amorphous silica and largely crystalline hafnia", "design": {"dopant": "Li", "codopant": null, "share": 50}, "added_cations_1e14_per_cm2": {"Li": 7.26}, "method": "Learned potentials made this structure. NEP89 quenched the two films, and PET-MAD relaxed them, and then, with every mass set to 25 u, melted the middle of the stack at 5000 K, held it at 3200 K for 4.5 ps, cooled it to 1400 K in 9 ps and then to 100 K, and relaxed it. r²SCAN at 500 eV (PAW, Γ point, dipole correction) then relaxed it for up to 12 steps, towards 0.12 eV/Å. Atoms tagged 0 stayed where the potentials put them, and those tagged 2 moved as one body. The undoped stacks' and crystalline oxides' values were calculated beforehand in the DFT code, with the same PAW files. A threshold shift is the vacuum step of a blank, which is the same stack with a layer of HfO₂, less this stack's.", "check_against_measurements": "This method missed its check: for six elements, differences between mean shifts were 0.32 V off, where 0.25 was allowed and predicting no change gives 0.44. That supports a large change's direction, and not its size. The other quantities are unchecked. No measured shift was compared for Li.", "limits": "There is no silicon channel, gate metal or fixed charge, and the layer was put at the interface by hand. The potentials have no explicit long-range electrostatics. PET-MAD's energies favour large dipoles more than r²SCAN's do, so it probably exaggerates differences between layers. The slab's free faces can set its gap. The melt's height is fixed by an assumed volume for each oxide, which the added thickness mostly repeats.", "note": "This is one small glass. Its step scatters from glass to glass by 0.6 to 1.2 V, depending on the layer, so only the mean of many is a prediction. A state's shares are as the DFT code divides it among the atoms, and another division would give other shares.", "zero_of_the_shifts": "The blank only adds HfO₂ to HfO₂, which should shift nothing, yet its vacuum step lies 0.26 ± 0.05 V from that of the stack with no layer, for an unknown cause. So the zero of these shifts is unsure by about that much, and those from the blank were mostly more negative than the measured ones.", "threshold_shift_of_all_cells_V": {"mean": -0.852, "standard_error": 0.079, "cells": 126, "mean_from_the_stack_with_no_layer": -0.586}, "r2SCAN": {"vacuum_step_hafnia_less_silica_eV": -0.62, "slab_gap_eV": 3.709, "highest_filled_state_shares": {"O": 0.94, "Si": 0.03, "Hf": 0.01, "Li": 0.02}, "lowest_empty_state_shares": {"O": 0.55, "Si": 0.36, "Hf": 0.0, "Li": 0.08}, "threshold_shift_V": -0.47, "largest_force_left_eV_per_angstrom": 0.098, "dopants": {"Li": {"effective_coordination_number": 2.48, "oxygen_bond_angstrom": 1.907, "share_of_its_oxygens_on_Si": 0.61, "share_of_its_oxygens_on_Hf": 0.5}}, "Si_O_Si_bridges": 43, "oxygens_on_one_Si": 10, "O_O_bonds": 0}, "structure_from_the_learned_potentials": {"cell_angstrom": [10.5, 10.5, 28.0], "elements": "O O O Si O O Si Si O O O O O O Si O O Si Si O O O Si O O Si Si Si Si O O O Si Si O O O O O O O O O Si O Si O O O O O O Si Si Si O Si O Si O Si O O Si O Si Si O O O O O O O Hf Hf O O O Hf O O O Hf O Hf Hf O O O O Hf O Hf O O Hf O Hf O Hf O O Hf O Hf O O O O O O Hf O O O O Hf Hf Hf O O O O O Hf O Hf O O O Hf Hf Hf O O Hf O Hf O O O O O Li O Li Li Li Li O Li Li Li O O", "tags": "010101000100110001111001111100000010100001110011001100111000000011110011212111122111122221111111211112222122122221112211222111121211211221221121111111111111", "positions_angstrom": [[1.491, 1.993, 9.057], [3.141, 3.463, 10.847], [9.067, 2.102, 5.551], [5.497, 8.526, 12.01], [9.126, 8.83, 7.708], [4.196, 4.206, 13.213], [10.117, 4.784, 8.432], [3.852, 3.66, 6.72], [1.049, 8.034, 7.775], [5.35, 8.158, 10.366], [8.272, 7.332, 5.708], [5.706, 0.946, 8.278], [7.767, 2.104, 9.885], [0.198, 10.277, 8.77], [5.2, 6.271, 7.334], [8.322, 10.027, 5.513], [3.523, 3.583, 8.28], [0.741, 0.788, 9.881], [3.711, 2.964, 12.356], [8.962, 3.47, 11.857], [9.48, 9.036, 13.423], [2.605, 4.09, 5.807], [10.39, 8.672, 8.711], [1.644, 10.274, 10.851], [9.587, 5.709, 12.73], [8.614, 2.023, 11.292], [7.895, 8.75, 13.816], [8.981, 5.041, 11.362], [1.323, 4.971, 6.182], [8.034, 4.657, 5.904], [4.728, 7.453, 6.328], [4.507, 6.543, 8.782], [7.152, 0.854, 9.029], [3.943, 8.838, 6.624], [2.704, 7.837, 10.386], [4.949, 4.838, 6.63], [10.044, 4.921, 10.031], [9.481, 3.463, 7.728], [6.614, 1.457, 5.832], [8.233, 0.871, 7.81], [0.058, 4.29, 5.442], [6.422, 0.09, 10.315], [5.099, 2.002, 12.017], [4.005, 7.93, 9.458], [1.112, 4.947, 7.81], [1.286, 8.006, 6.163], [10.05, 1.276, 10.852], [3.878, 1.205, 9.905], [4.82, 10.1, 6.198], [6.773, 6.34, 7.595], [7.591, 5.635, 10.922], [0.042, 8.172, 10.238], [9.26, 3.594, 6.111], [5.319, 1.043, 6.687], [3.017, 2.582, 9.501], [4.961, 7.394, 12.926], [5.022, 0.73, 10.998], [9.29, 6.03, 7.793], [9.034, 8.709, 6.084], [0.013, 8.662, 5.434], [8.076, 6.075, 6.712], [2.578, 8.879, 5.774], [1.52, 6.485, 5.685], [8.101, 0.973, 6.187], [7.122, 8.786, 12.354], [1.455, 8.647, 10.997], [0.517, 8.613, 13.9], [1.355, 8.334, 12.536], [3.565, 8.89, 8.203], [4.25, 2.17, 6.291], [4.642, 9.974, 12.005], [7.986, 1.096, 12.399], [6.92, 5.41, 21.859], [10.043, 3.541, 17.837], [4.208, 5.647, 21.959], [4.419, 9.32, 18.119], [2.546, 2.049, 12.971], [2.25, 3.922, 18.57], [1.307, 9.885, 14.559], [4.325, 1.744, 21.998], [8.232, 0.295, 22.001], [0.534, 7.208, 14.685], [7.579, 4.204, 18.824], [9.668, 8.77, 18.39], [5.558, 1.435, 15.702], [6.99, 7.337, 21.173], [1.426, 3.603, 20.39], [5.286, 7.36, 22.392], [0.006, 3.527, 21.978], [8.351, 7.324, 17.7], [0.357, 8.652, 16.712], [1.238, 3.747, 16.612], [7.304, 9.967, 14.682], [1.529, 10.272, 16.588], [8.356, 1.31, 19.64], [5.062, 3.445, 18.361], [9.582, 9.117, 21.794], [3.343, 9.527, 19.844], [3.95, 5.164, 18.167], [8.186, 5.234, 16.16], [9.563, 1.589, 17.948], [8.049, 8.095, 22.566], [8.335, 6.22, 20.028], [9.198, 5.147, 21.553], [5.715, 1.994, 20.566], [4.401, 2.023, 17.151], [2.739, 2.154, 20.917], [4.918, 5.434, 20.144], [0.629, 10.322, 18.585], [2.354, 5.06, 21.396], [3.003, 0.036, 22.158], [8.507, 9.051, 20.084], [6.41, 3.916, 20.411], [8.739, 10.175, 17.347], [0.177, 5.663, 16.748], [0.684, 1.62, 16.579], [10.281, 6.807, 22.039], [4.198, 8.974, 21.628], [6.924, 6.944, 16.393], [6.969, 0.225, 16.525], [4.655, 3.694, 22.473], [5.516, 0.055, 22.119], [8.043, 3.334, 21.457], [7.95, 1.967, 16.842], [0.328, 7.158, 18.8], [9.163, 5.393, 18.26], [2.972, 8.656, 16.84], [9.409, 1.839, 21.336], [0.412, 4.031, 14.764], [0.23, 0.389, 21.946], [7.846, 7.334, 14.595], [9.744, 5.647, 14.734], [6.852, 0.154, 20.493], [1.645, 7.069, 17.16], [2.727, 5.483, 16.477], [2.901, 7.387, 21.854], [1.712, 0.258, 20.425], [5.423, 5.881, 17.027], [1.318, 6.864, 20.647], [5.823, 8.808, 20.225], [0.368, 1.907, 19.852], [0.017, 5.071, 19.98], [0.86, 8.833, 20.762], [5.764, 0.384, 18.312], [2.459, 0.235, 13.078], [5.991, 8.728, 16.895], [6.564, 1.191, 13.587], [0.954, 2.917, 13.364], [7.188, 3.674, 17.044], [5.19, 5.625, 12.643], [3.093, 2.982, 16.091], [8.673, 10.004, 11.843], [3.618, 4.5, 14.933], [6.622, 6.572, 9.83], [2.821, 6.757, 18.882], [3.218, 0.479, 17.62]]}, "structure_after_r2SCAN": {"cell_angstrom": [10.5, 10.5, 28.0], "elements": "O O O Si O O Si Si O O O O O O Si O O Si Si O O O Si O O Si Si Si Si O O O Si Si O O O O O O O O O Si O Si O O O O O O Si Si Si O Si O Si O Si O O Si O Si Si O O O O O O O Hf Hf O O O Hf O O O Hf O Hf Hf O O O O Hf O Hf O O Hf O Hf O Hf O O Hf O Hf O O O O O O Hf O O O O Hf Hf Hf O O O O O Hf O Hf O O O Hf Hf Hf O O Hf O Hf O O O O O Li O Li Li Li Li O Li Li Li O O", "tags": "010101000100110001111001111100000010100001110011001100111000000011110011212111122111122221111111211112222122122221112211222111121211211221221121111111111111", "positions_angstrom": [[1.491, 1.993, 9.057], [3.133, 3.476, 10.824], [9.067, 2.102, 5.551], [5.461, 8.543, 11.988], [9.126, 8.83, 7.708], [4.098, 4.194, 13.205], [10.117, 4.784, 8.432], [3.852, 3.66, 6.72], [1.049, 8.034, 7.775], [5.31, 8.166, 10.356], [8.272, 7.332, 5.708], [5.706, 0.946, 8.278], [7.764, 2.114, 9.868], [0.199, 10.276, 8.777], [5.2, 6.271, 7.334], [8.322, 10.027, 5.513], [3.523, 3.583, 8.28], [0.738, 0.788, 9.891], [3.656, 2.946, 12.332], [8.939, 3.499, 11.826], [9.422, 8.995, 13.342], [2.605, 4.09, 5.807], [10.39, 8.672, 8.711], [1.611, 10.242, 10.865], [9.475, 5.791, 12.635], [8.603, 2.044, 11.28], [7.836, 8.716, 13.72], [8.945, 5.057, 11.287], [1.323, 4.971, 6.182], [8.034, 4.657, 5.904], [4.728, 7.453, 6.328], [4.507, 6.543, 8.782], [7.152, 0.854, 9.029], [3.943, 8.838, 6.624], [2.667, 7.81, 10.359], [4.949, 4.838, 6.63], [10.073, 4.912, 10.024], [9.481, 3.463, 7.728], [6.614, 1.457, 5.832], [8.233, 0.871, 7.81], [0.058, 4.29, 5.442], [6.414, 0.1, 10.311], [5.066, 2.014, 12.003], [3.975, 7.922, 9.451], [1.112, 4.947, 7.81], [1.286, 8.006, 6.163], [10.048, 1.3, 10.85], [3.866, 1.204, 9.885], [4.82, 10.1, 6.198], [6.773, 6.34, 7.595], [7.573, 5.599, 10.746], [0.011, 8.151, 10.225], [9.26, 3.594, 6.111], [5.319, 1.043, 6.687], [3.01, 2.585, 9.493], [4.906, 7.446, 12.94], [5.007, 0.74, 10.985], [9.29, 6.03, 7.793], [9.034, 8.709, 6.084], [0.013, 8.662, 5.434], [8.076, 6.075, 6.712], [2.578, 8.879, 5.774], [1.52, 6.485, 5.685], [8.101, 0.973, 6.187], [7.096, 8.756, 12.245], [1.42, 8.61, 10.988], [0.443, 8.546, 13.844], [1.321, 8.239, 12.509], [3.565, 8.89, 8.203], [4.25, 2.17, 6.291], [4.611, 9.983, 11.975], [7.966, 1.12, 12.38], [6.653, 5.358, 21.689], [9.767, 3.494, 17.671], [3.94, 5.595, 21.789], [4.185, 9.275, 17.966], [2.477, 2.012, 12.883], [1.981, 3.867, 18.401], [1.212, 9.847, 14.46], [4.057, 1.692, 21.828], [7.964, 0.243, 21.831], [0.444, 7.135, 14.629], [7.306, 4.149, 18.656], [9.396, 8.713, 18.218], [5.351, 1.37, 15.478], [6.722, 7.285, 21.003], [1.158, 3.551, 20.22], [5.019, 7.308, 22.222], [-0.262, 3.475, 21.808], [8.07, 7.281, 17.532], [0.09, 8.63, 16.543], [0.98, 3.681, 16.479], [7.198, 9.927, 14.547], [1.302, 10.236, 16.487], [8.094, 1.256, 19.473], [4.79, 3.394, 18.16], [9.315, 9.065, 21.624], [3.083, 9.481, 19.67], [3.687, 5.115, 18.009], [7.922, 5.184, 15.991], [9.3, 1.549, 17.786], [7.781, 8.043, 22.396], [8.068, 6.168, 19.858], [8.931, 5.094, 21.383], [5.448, 1.941, 20.396], [4.188, 1.975, 16.922], [2.471, 2.101, 20.747], [4.651, 5.382, 19.974], [0.382, 10.267, 18.431], [2.086, 5.007, 21.226], [2.735, -0.016, 21.988], [8.24, 8.998, 19.914], [6.142, 3.863, 20.241], [8.503, 10.141, 17.178], [-0.087, 5.606, 16.612], [0.443, 1.576, 16.437], [10.014, 6.754, 21.869], [3.93, 8.921, 21.458], [6.665, 6.911, 16.211], [6.739, 0.172, 16.372], [4.388, 3.642, 22.303], [5.248, 0.002, 21.949], [7.776, 3.282, 21.287], [7.702, 1.932, 16.665], [0.052, 7.114, 18.628], [8.885, 5.343, 18.107], [2.72, 8.6, 16.731], [9.142, 1.786, 21.166], [0.179, 3.988, 14.62], [-0.037, 0.337, 21.776], [7.763, 7.3, 14.486], [9.536, 5.622, 14.642], [6.584, 0.102, 20.323], [1.38, 7.025, 16.984], [2.466, 5.437, 16.315], [2.634, 7.335, 21.684], [1.444, 0.205, 20.255], [5.154, 5.887, 16.885], [1.05, 6.812, 20.477], [5.555, 8.756, 20.055], [0.099, 1.861, 19.68], [-0.255, 5.015, 19.804], [0.592, 8.781, 20.592], [5.539, 0.338, 18.142], [2.415, 0.193, 13.043], [5.746, 8.698, 16.701], [6.494, 1.253, 13.562], [0.829, 2.819, 13.3], [6.967, 3.633, 16.853], [4.969, 5.671, 12.65], [2.844, 2.928, 15.92], [8.635, 10.021, 11.802], [3.334, 4.491, 14.842], [6.577, 6.629, 9.795], [2.53, 6.677, 18.733], [3.015, 0.442, 17.448]]}, "run_times": ["melt and quench of 2 cells with the learned potential PET-MAD, 64 runs (156 atoms): 1,979 to 5,468 s each on 4 vCPUs (AMD EPYC, Intel Xeon).", "r²SCAN relaxation, 126 runs (156 atoms): 79 to 797 s each on 16 vCPUs (AMD EPYC, Intel Xeon).", "HSE06 single point, 4 runs (156 atoms): 360 to 636 s each on 16 vCPUs (AMD EPYC, Intel Xeon)."]}